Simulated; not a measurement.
{"formula": "K3SbS4", "space_group": "Cmc2_1", "property": "the optical frequencies, with the atoms that move in each", "method": {"name": "lattice dynamics at Γ, starting from the crystal as relaxed in PBE0", "program": "our DFT code", "run_in": "PBE0", "as_run": ["Our DFT code calculated the vibrations at Γ by perturbation theory in PBE0, for the relaxed crystal. The force constants come from a coarser k-mesh than usual, and are corrected by the change that r²SCAN shows between the two."], "in_general": "The harmonic frequencies at the zone centre of the primitive cell are calculated in the ground state's own method and magnetic order, for a metal or an insulator. They leave out the longitudinal shift, anharmonicity and the rest of the zone, so they can't show that a crystal is stable. Against 15 or more crystals' measurements, r²SCAN's and HSE06's highest frequency was typically 2 or 3% off, more if soft. Our DFT code gives the force constants, or VASP the forces on displaced atoms, from which our own scripts take them. The scripts impose the crystal's symmetry and the acoustic sum rule, and find the modes."}, "notes": ["Our DFT code calculated the vibrations at Γ by perturbation theory in PBE0, for the relaxed crystal. The force constants come from a coarser k-mesh than usual, and are corrected by the change that r²SCAN shows between the two."], "caution": "Some of these results are doubtful; see the notes after them.", "values": {"lowest_optical_vibration_at_Γ_in_cm⁻¹": -4, "highest_vibration_at_Γ_without_the_longitudinal_shift_in_cm⁻¹": 391}, "structure": {"cell": {"a": 10.82, "b": 11.474, "c": 7.768}, "sites": [["K", "4a", 0, 0.1947, 0], ["K", "8b", 0.2188, 0.4627, 0.0061], ["Sb", "4a", 0, 0.258, 0.5013], ["S", "4a", 0, 0.0756, 0.3654], ["S", "4a", 0, 0.4061, 0.2938], ["S", "8b", 0.1762, 0.2746, 0.6735]], "relaxed_in": "PBE0", "starting_structure": "a measured one from the Crystallography Open Database"}, "notes_on_the_results": {"notes": ["Optical vibrations at Γ in cm⁻¹, each with the element that has the largest share of its kinetic energy: 4i (73% K), 49 (44% K), 50 (83% K), 53 (44% Sb), 55 (83% K), 55 (38% Sb), 59 (61% K), 77 (78% K), 78 (82% K), 88 (56% K), 88 (51% K), 96 (50% S), 99 (84% K), 108 (51% K), 108 (64% S), 109 (87% K), 110 (83% S), 115 (67% K), 124 (76% K), 125 (47% K), 129 (76% K), 129 (57% K), 129 (79% K), 132 (78% K), 134 (56% K), 136 (65% K), 142 (59% K), 169 (97% S), 169 (95% S), 173 (94% S), 174 (99% S), 185 (77% S), 186 (78% S), 186 (80% S), 193 (84% S), 193 (80% S), 194 (81% S), 367 (99% S), 367 (99% S), 376 (76% S), 379 (76% S), 382 (76% S), 385 (73% S), 387 (73% S), 391 (73% S). In a polar crystal these are the transverse frequencies.", "The lowest frequency is too near zero to tell whether the crystal would distort, since for such a vibration a real one under 20 cm⁻¹ can't be told from an imaginary one.", "By site, the lowest vibration's kinetic energy is 54% K1, 20% S3 and 19% K2.", "With an imaginary vibration, no element's frequency in step with its copies is given, nor the root mean square of all."], "on_the_method": {"caveats": ["The lowest frequency is too near zero to tell whether the crystal would distort, since for such a vibration a real one under 20 cm⁻¹ can't be told from an imaginary one."]}}, "run_times": {"this_calculation": ["Our DFT code, PBE0 DFPT Γ-point phonons with their ground state (16 atoms, 3×3×3 k-mesh): 42 min on 32 vCPUs (Intel Xeon).", "Our DFT code, r²SCAN DFPT Γ-point phonons with their ground state, 2 runs (16 atoms): 36 s (3×3×3 k-mesh) and 44 s (32 k-points) on 16 vCPUs (Intel Xeon).", "Together these used 23 vCPU-hours."]}}